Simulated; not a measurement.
{"material": "Cu₇In₃ with Ag on 6 of 28 Cu sites and Pb on 5 of 12 In sites", "family": "alloyed compounds of solder joints and wire bonds", "design": {"compound": "Cu7In3", "pad_additive": "Ag", "pad_percent": 20, "solder_additive": "Pb", "solder_percent": 40}, "formula": "Cu22Ag6In7Pb5", "started_from": "a measured structure of the plain compound (Koster et al., Acta Crystallographica B 36, 3094, 1980; Crystallography Open Database 2106156)", "space_group_of_that_start": "P-1", "method": "r²SCAN, at 0 K, with the cell and atoms relaxed and without spin–orbit coupling", "check_against_measurements": {"summary": "For plain compounds the change of volume passed its check against diffraction, where differences between two missed by 1.6 percentage points (root mean square, 106 crystals), or 2.1 for those of Fe and Co (19). So did an additive's effect on it in alloys without Fe or Co, missing by 0.8 in 10 series. The heat was compared with calorimetry on 52 crystals, and on 11 additions, whose effects it missed by 3.7 kJ for each mole of atoms, against a bar of 2.5, and the energy above rivals is unchecked.", "properties": {"change of volume": {"bar": "missed, with an error in an additive's effect of 1.01 percentage points in alloys with Fe or Co, the only ones that missed, against a bar of 1 and 1.7 for predicting no change", "least_change_taken_as_resolved": "2.2 percentage points"}, "heat of reaction": {"bar": "missed, with an error in a change of 11 kJ for each mole of atoms, against a bar of 8 and 27 for predicting no change", "least_change_taken_as_resolved": "11.1 kJ/mol of atoms"}}}, "warnings": "The compound is in the lowest of the ordered structures that were tried, which isn't always the one that is known, and it may form only when hot or under pressure. Most measured compounds of Cu, Ni, Fe and Co give out more heat than is calculated, so a positive heat needn't mean that one doesn't form. The rivals are the elements and a list of binary compounds, calculated in the same way, with no solid solutions or ternary compounds. Phonons aren't tested.", "volume_change_on_forming_from_the_solid_elements_percent": -6.85, "heat_of_formation_kJ_per_mole_of_atoms": 6.18, "energy_above_its_rivals_kJ_per_mole_of_atoms": 8.67, "rivals_lowest_mixture_by_shares_of_the_atoms": {"Cu": 0.297, "Pb": 0.125, "Ag9In4": 0.217, "Cu7In3": 0.361}, "largest_move_of_an_atom_on_relaxing_angstrom": 0.32, "largest_strain_of_the_cells_shape_percent": 2.1, "passes_the_test_of_stability": false, "test_of_stability": "On relaxing, no atom moves by over 0.6 Å and the cell's shape strains by at most 12%. The crystal also lies at most 5 kJ for each mole of atoms above its rivals, or, if the compound without additives already lies above its own rivals, at most 5 kJ more than that.", "volume_cubic_angstrom_per_atom": 16.188, "density_g_per_cm3": 9.963, "structure_before_relaxing": {"cell_angstrom": [[6.9458, 0.0, 0.0], [0.0362, 9.427, 0.0], [1.2967, 3.0036, 9.8754]], "symbols": ["Cu", "Cu", "Cu", "Cu", "Cu", "Cu", "Cu", "Cu", "Cu", "Cu", "Ag", "Ag", "Cu", "Cu", "Cu", "Cu", "Cu", "Cu", "Ag", "Ag", "Cu", "Cu", "Cu", "Cu", "Ag", "Ag", "Cu", "Cu", "In", "In", "In", "In", "In", "In", "Pb", "Pb", "Pb", "Pb", "In", "Pb"], "fractional_positions": [[0.0, 0.0, 0.0], [-0.0, -0.0, 0.5], [0.033, 0.981, 0.251], [0.967, 0.019, 0.749], [0.069, 0.765, 0.915], [0.931, 0.235, 0.085], [0.144, 0.24, 0.287], [0.856, 0.76, 0.713], [0.153, 0.572, 0.772], [0.847, 0.428, 0.228], [0.157, 0.541, 0.304], [0.843, 0.459, 0.696], [0.227, 0.45, 0.563], [0.773, 0.55, 0.437], [0.245, 0.857, 0.664], [0.755, 0.143, 0.336], [0.273, 0.15, 0.582], [0.727, 0.85, 0.418], [0.304, 0.145, 0.061], [0.696, 0.855, 0.939], [0.339, 0.002, 0.838], [0.661, 0.998, 0.162], [0.444, 0.706, 0.866], [0.556, 0.294, 0.134], [0.461, 0.694, 0.346], [0.539, 0.306, 0.654], [0.471, 0.413, 0.866], [0.529, 0.587, 0.134], [0.079, 0.72, 0.482], [0.921, 0.28, 0.518], [0.142, 0.265, 0.817], [0.858, 0.735, 0.183], [0.207, 0.472, 0.056], [0.793, 0.528, 0.944], [0.322, 0.836, 0.104], [0.678, 0.164, 0.896], [0.382, 0.006, 0.366], [0.618, 0.994, 0.634], [0.482, 0.364, 0.379], [0.518, 0.636, 0.621]]}, "structure_after_relaxing": {"cell_angstrom": [[7.0936, -0.0221, -0.0062], [0.0078, 9.279, 0.0274], [1.3057, 2.9807, 9.8453]], "symbols": ["Cu", "Cu", "Cu", "Cu", "Cu", "Cu", "Cu", "Cu", "Cu", "Cu", "Ag", "Ag", "Cu", "Cu", "Cu", "Cu", "Cu", "Cu", "Ag", "Ag", "Cu", "Cu", "Cu", "Cu", "Ag", "Ag", "Cu", "Cu", "In", "In", "In", "In", "In", "In", "Pb", "Pb", "Pb", "Pb", "In", "Pb"], "fractional_positions": [[-0.00108, 0.00161, -0.00051], [-0.00068, -0.00111, 0.4997], [0.01958, 0.98575, 0.25227], [0.98163, 0.01836, 0.74657], [0.0621, 0.76613, 0.91158], [0.93259, 0.23513, 0.09009], [0.11508, 0.23734, 0.28944], [0.88956, 0.7634, 0.71107], [0.16099, 0.57171, 0.77905], [0.83178, 0.4281, 0.22501], [0.14207, 0.53382, 0.30561], [0.86652, 0.46169, 0.69304], [0.22655, 0.44845, 0.56174], [0.77887, 0.54682, 0.43243], [0.2295, 0.85827, 0.66432], [0.76756, 0.14527, 0.33673], [0.25478, 0.15553, 0.58099], [0.75039, 0.84702, 0.41343], [0.29854, 0.16041, 0.06929], [0.69828, 0.84016, 0.93014], [0.30386, -0.00931, 0.83019], [0.69533, 1.00783, 0.17064], [0.40078, 0.70224, 0.87952], [0.59081, 0.29552, 0.13042], [0.46989, 0.68187, 0.34777], [0.53749, 0.31578, 0.64532], [0.47109, 0.42423, 0.88165], [0.52232, 0.57039, 0.12302], [0.08148, 0.72069, 0.48512], [0.92198, 0.27753, 0.51349], [0.15555, 0.2637, 0.81475], [0.85049, 0.73656, 0.1825], [0.19097, 0.46862, 0.05722], [0.80039, 0.53045, 0.94302], [0.31852, 0.83547, 0.09771], [0.68017, 0.16661, 0.90376], [0.38692, 0.01338, 0.36306], [0.61545, 0.99148, 0.63769], [0.47602, 0.35495, 0.37028], [0.52587, 0.64817, 0.63086]]}, "additives_sites": "One ordered arrangement, the lowest that the learned potential PET-MAD found on relaxing candidates. It also gave the starting volume.", "run_times": ["search of arrangements with the learned potential PET-MAD (40 atoms): 576 s on 16 vCPUs (AMD EPYC).", "r²SCAN relaxation of the cell (40 atoms): 3,680 s on 16 vCPUs (AMD EPYC).", "r²SCAN relaxation of the cell (40 atoms): 2,644 s on 60 vCPUs (AMD EPYC).", "r²SCAN bands in the DFT code (40 atoms): 243 s on 60 vCPUs (AMD EPYC)."]}